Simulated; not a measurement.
{"formula": "Y2MgMnO6", "space_group": "P2_1/c", "property": "magnetic ordering temperature, exchange couplings and magnons", "method": {"name": "r²SCAN+U (U = 1.7 eV on Mn) fit to collinear orders' energies, with a classical Monte Carlo", "program": "The DFT code and UppASD 6.0.2", "known_error": "On oxides and fluorides with a U it was mostly too low, and came within a quarter of the measured ordering temperature for 7 of 9 in our first test but only 1 of 11 in a second, where it gave 0.1 to 2 times the measured one, and it was far too high for a ferromagnetic iodide."}, "notes": ["These values belong to the calculated collinear order, which may well not be the real one, and another order would have others.", "The couplings are from the energies of collinear orders, with the relaxed crystal held. 18 runs were made, in cells of up to 40 atoms. The k-meshes have 24 to 48 points.", "The model leaves out anisotropy, which can hold a collinear order against a small gain.", "The Curie–Weiss temperature is much rougher than an ordering temperature, and can have the wrong sign where couplings compete.", "A coupling's neighbours are the number of such pairs that an atom of its first site has, on average.", "With the same couplings, quantum spins S would have mean-field and Curie–Weiss temperatures (S + 1)/S times as large as these classical ones.", "With a U the couplings and magnons may still be too strong. Classical spins order too low, which can hide that in the temperature.", "The remaining notes are on the crystal's structure and ground state.", "In our tests on oxides, the gap in r²SCAN with a U missed measured ones by 0.5 eV on average, and was about as often too wide as too narrow.", "r²SCAN+U can choose the wrong magnetic order, or give one to a crystal that really has none."], "caution": "The crystal's structure or ground state is in some doubt; see the notes after the results.", "values": {"curie_temperature_K": null, "mean_field_temperature_K": null, "curie_weiss_temperature_K": 1.1, "model_keeps_the_order": false, "magnon_bandwidth_meV": null, "mean_spins_with_what_they_induce_μB": {"Mn": 3.0}, "chief_couplings": [{"pair": "Mn–Mn", "distance_Å": 5.24, "neighbours": 2, "J_meV": 0.2}, {"pair": "Mn–Mn", "distance_Å": 5.35, "neighbours": 8, "J_meV": 0.03}, {"pair": "Mn–Mn", "distance_Å": 5.52, "neighbours": 2, "J_meV": -0.15}, {"pair": "Mn–Mn", "distance_Å": 7.52, "neighbours": 2, "J_meV": 0.02}, {"pair": "Mn–Mn", "distance_Å": 7.61, "neighbours": 2, "J_meV": -0.03}, {"pair": "Mn–Mn", "distance_Å": 9.16, "neighbours": 2, "J_meV": -0.01}]}, "structure": {"cell": {"a": 5.242, "b": 5.521, "c": 9.165, "beta": 124.85}, "sites": [["Y", "4e", 0.2319, 0.0665, 0.7488], ["Mg", "2a", 0, 0, 0], ["Mn", "2d", 0.5, 0, 0.5], ["O", "4e", 0.1545, 0.1888, 0.4489], ["O", "4e", 0.2595, 0.7093, 0.444], ["O", "4e", 0.3629, 0.0355, 0.2594]], "relaxed_in": "r²SCAN+U (U = 1.7 eV on Mn)", "starting_structure": "a calculated one from the Alexandria database"}, "ground_state": {"method": "r²SCAN+U", "program": "dft", "energy_above_hull_meV_per_atom": 0, "magnetic_order": "ferromagnetic", "kind_of_order_is_decided_in_this_method": false}, "notes_on_the_results": {"notes": ["They are fitted to E = −Σ J e·e over pairs of unit vectors, so a positive J favours parallel spins. There are 7 couplings, out to 9.2 Å, which take in those of longer bonds. The fit has no separate term for one bond within that reach. The fit misses the energies by 0.00 meV per spin, where those energies span 0.79 meV per spin. One of the orders lies 0.25 meV per spin below the calculated order.", "All of one atom's couplings add up to: Mn +0.29 meV.", "Cooled in UppASD, the model ends in a spiral with a period of about 12 Å, 0.26 meV per spin below this order. That gain is 64.1% of the cooled state's energy. In that state the Mn–Mn pairs at 5.35 Å that are parallel in this order have a mean cosine of +0.14, and the Mn–Mn pairs at 5.52 Å that are parallel in this order have a mean cosine of −0.96.", "In a classical Monte Carlo (UppASD) the cooled state orders at 1.8 K, against 3.1 K in mean field. Since that state isn't the collinear order that was calculated, neither of its temperatures is given as a value.", "The remaining notes are on the crystal's structure and ground state.", "The magnetic order is undecided, since the lowest states are too close to rank with confidence.", "The gap depends on the order: in r²SCAN+U and on the same k-points, another state, with opposed spins and no net moment, has a gap that is 0.16 eV wider."]}, "run_times": {"this_property": ["r²SCAN+U single point, 17 runs (spin-polarised): from 10 s (20 atoms, 48 k-points) to 28 s (40 atoms, 24 k-points) on 16 vCPUs (AMD EPYC), summing to 4.9 min.", "r²SCAN+U single point (20 atoms, 48 k-points, spin-polarised): 19 s on 4 vCPUs (AMD EPYC).", "UppASD, classical Heisenberg Monte Carlo temperature scan with the model's ground state (2 spins and 18 couplings per cell, supercells of some thousands of spins): 33 s on 16 vCPUs (Intel Xeon).", "Together these used 88 vCPU-minutes."]}}